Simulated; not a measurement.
{"formula": "LaPdGa", "space_group": "Pnma", "property": "phonon-limited electrical resistivity", "method": {"name": "Harmonic phonons and their coupling to the electrons by linear response in r²SCAN, without spin–orbit coupling, and then the Boltzmann equation, whose result our own script scales to the converged plasma energy", "program": "our DFT code", "known_error": "In our tests it gave 0.35 to 1.6 times the measured resistivities of 37 compounds, and typically 0.85 times."}, "notes": ["The mesh of phonons stands for a supercell 12 Å wide. The electrons' smearing of 0.4 eV, with which the phonons were calculated, can hide a weak charge-density wave. For the sums over the Fermi surface, the phonons and their coupling were interpolated onto a much denser mesh.", "The resistivity that is given without an axis is the inverse of the conductivity's mean over directions, the mean free path is a mean too, and the plasma energy a root mean square.", "The mean free path isn't scaled to the converged plasma energy, and its convergence with the mesh for the Fermi surface wasn't checked. With an eighth of the points on the mesh for the Fermi surface, the resistivity comes out within 1%, and the wire's differs by under 1%. The full mesh's density of states is within 3% of the converged one. The phonons' own mesh wasn't refined. At q = (0, 0, 0.5), q = (0, 0.5, 0.5), q = (0.5, 0, 0.5) and q = (0.5, 0.5, 0.5) in the reciprocal axes of the cell that is given, where a distortion would double the primitive cell, the phonons are merely interpolated, so an instability there could be missed.", "In our tests on 20 superconductors, λ in r²SCAN was typically 1.5 times the value inferred from experiment."], "caution": "The crystal's structure or ground state is in some doubt; see the notes after the results.", "values": {"resistivity_300K_microohm_cm": 79, "resistivity_by_axis_300K_microohm_cm": {"a": 78, "b": 68, "c": 97}, "resistivity_rise_300K_percent_per_K": 0.34, "resistivity_77K_microohm_cm": 17, "resistivity_of_8nm_wire_along_best_of_three_axes_300K_microohm_cm": 90, "current_weighted_mean_free_path_300K_nm": 4.5, "drude_lifetime_300K_fs": 8.4, "electronic_thermal_conductivity_by_wiedemann_franz_300K_W_per_m_K": 9.2, "plasma_energy_eV": 2.7, "plasma_energy_by_axis_eV": {"a": 2.7, "b": 3.0, "c": 2.5}, "root_mean_square_fermi_speed_1e6_m_per_s": 0.36, "states_of_both_spins_at_fermi_level_per_eV_per_atom": 0.49, "electron_phonon_coupling_lambda": 0.59, "transport_electron_phonon_coupling": 0.55, "phonon_energy_below_which_half_of_the_transport_coupling_lies_meV": 8.8, "phonon_energy_below_which_half_of_the_resistivity_at_77K_lies_meV": 8.1}, "structure": {"cell": {"a": 7.289, "b": 4.642, "c": 7.707}, "sites": [["La", "4c", 0.0319, 0.25, 0.192], ["Pd", "4c", 0.2903, 0.25, 0.9023], ["Ga", "4c", 0.1638, 0.25, 0.5772]], "relaxed_in": "r²SCAN", "starting_structure": "a calculated one from the Open Quantum Materials Database"}, "ground_state": {"method": "r²SCAN", "program": "our DFT code", "energy_above_hull_meV_per_atom": 0, "magnetic_order": "none"}, "notes_on_the_results": {"notes": ["In μΩ cm, the resistivity is 1207 times the transport coupling, λ_tr, over the square of the plasma energy in eV, times 0.99 for how fully 300 K excites the phonons, and times 0.89 for the rest: the current favours the states that scatter least, and the bands change within kT of the Fermi level. The rise with temperature and the value at 77 K are by Ziman's formula, which at 77 K lay 10 to 80% above the full Boltzmann equation in our tests.", "The wire is a square one along b, the best of three directions at right angles, whose walls scatter every electron diffusely. Wires in other directions may differ: in our two tests on cubic metals, they gave up to 7% more in NiAl, and about twice as much in ReO₃.", "The remaining notes are on the crystal's structure and ground state.", "Only estimates put some other structures of this formula higher, so one may still be lower. They rest partly on a stored DFT result in ABINIT's r²SCAN, shifted by a fit to the scale of our DFT code's r²SCAN, and partly on a structure that a learned potential relaxed, and DFT didn't."]}, "run_times": {"this_property": ["Our DFT code, r²SCAN single point (12 atoms, 54 k-points): 11 s on 4 vCPUs (AMD EPYC).", "Our DFT code, r²SCAN single point (12 atoms, 350 k-points): 10 s on 16 vCPUs (AMD EPYC).", "Our DFT code, r²SCAN relaxation (12 atoms, 144 k-points, 2 steps): 11 s on 16 vCPUs (AMD EPYC).", "Our DFT code, r²SCAN DFPT electron–phonon coupling with its ground state, Boltzmann resistivity and Eliashberg equations (12 atoms, 216 k-points, 8-point q-mesh, 4,096-point fine k- and q-mesh): 1.9 h on 60 vCPUs (Intel Xeon).", "Together these used 113 vCPU-hours."]}}